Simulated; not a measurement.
{"formula": "MnInAlS4", "space_group": "I-4", "property": "altermagnetism and spin splitting", "method": {"name": "r²SCAN", "program": "dft", "known_error": "Its classing of a given order agreed with a second analysis for all 137 antiferromagnets in our tests, so it is as sure as the calculated order and structure."}, "notes": ["These values belong to the calculated collinear order, which may well not be the real one, and another order would have others.", "In the calculated order, spins are opposed in half of the Mn–Mn pairs at 5.44 Å and in half at 6.70 Å. The real crystal's pattern can be another.", "The remaining notes are on the crystal's structure and ground state.", "r²SCAN can choose the wrong magnetic order, or give one to a crystal that really has none."], "caution": "The crystal's structure or ground state is in some doubt; see the notes after the results.", "structure": {"cell": {"a": 5.441, "c": 10.973}, "sites": [["Mn", "2a", 0, 0, 0], ["In", "2c", 0, 0.5, 0.25], ["Al", "2b", 0, 0, 0.5], ["S", "8g", 0.223, 0.2518, 0.6218]], "relaxed_in": "r²SCAN", "starting_structure": "a calculated one, made by putting other elements into a structure from the Materials Project or the Crystallography Open Database and relaxing it with the learned potential PET-OMat"}, "values": {"is_altermagnet": false, "largest_spin_moment_within_a_sphere_μB": 4.22}, "ground_state": {"method": "r²SCAN", "program": "dft", "energy_above_hull_meV_per_atom": 24, "magnetic_order": "antiferromagnetic"}, "notes_on_the_results": {"notes": ["It isn't an altermagnet, since a translation takes one spin's atoms to the other's, which makes the two spins' bands the same at every k-point. None of the orders that were searched is one.", "The remaining notes are on the crystal's structure and ground state.", "Without a U, the gap in r²SCAN of a compound with moments on an open d shell can be several times too narrow."]}}